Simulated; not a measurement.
{"material": "amorphous SiO₂/largely crystalline HfO₂ with an oxide layer of 75% Ba and 25% Sr", "family": "dipole layers between amorphous silica and largely crystalline hafnia", "design": {"dopant": "Sr", "codopant": "Ba", "share": 75}, "added_cations_1e14_per_cm2": {"Ba": 5.44, "Sr": 1.81}, "method": "Learned potentials made this structure. NEP89 quenched the two films, and PET-MAD relaxed them, and then, with every mass set to 25 u, melted the middle of the stack at 5000 K, held it at 3200 K for 4.5 ps, cooled it to 1400 K in 9 ps and then to 100 K, and relaxed it. r²SCAN at 500 eV (PAW, Γ point, dipole correction) then relaxed it for up to 12 steps, towards 0.12 eV/Å. Atoms tagged 0 stayed where the potentials put them, and those tagged 2 moved as one body. The undoped stacks' and crystalline oxides' values were calculated beforehand in the DFT code, with the same PAW files. A threshold shift is the vacuum step of a blank, which is the same stack with a layer of HfO₂, less this stack's.", "check_against_measurements": "This method missed its check: for six elements, differences between mean shifts were 0.32 V off, where 0.25 was allowed and predicting no change gives 0.44. That supports a large change's direction, and not its size. The other quantities are unchecked. No measured shift was compared for Ba. Measured with Sr alone, in other stacks: the most negative of five caps of unknown dose (Kirsch et al., Applied Physics Letters, 2008), whose shifts were 0.25 to 0.6 V in size (Sivasubramani et al., VLSI Symposium 2007).", "limits": "There is no silicon channel, gate metal or fixed charge, and the layer was put at the interface by hand. The potentials have no explicit long-range electrostatics. PET-MAD's energies favour large dipoles more than r²SCAN's do, so it probably exaggerates differences between layers. The slab's free faces can set its gap. The melt's height is fixed by an assumed volume for each oxide, which the added thickness mostly repeats.", "note": "This is one small glass. Its step scatters from glass to glass by 0.6 to 1.2 V, depending on the layer, so only the mean of many is a prediction. A state's shares are as the DFT code divides it among the atoms, and another division would give other shares.", "zero_of_the_shifts": "The blank only adds HfO₂ to HfO₂, which should shift nothing, yet its vacuum step lies 0.26 ± 0.05 V from that of the stack with no layer, for an unknown cause. So the zero of these shifts is unsure by about that much, and those from the blank were mostly more negative than the measured ones.", "threshold_shift_of_all_cells_V": {"mean": -1.369, "standard_error": 0.078, "cells": 128, "mean_from_the_stack_with_no_layer": -1.104}, "r2SCAN": {"vacuum_step_hafnia_less_silica_eV": 1.231, "slab_gap_eV": 2.915, "highest_filled_state_shares": {"O": 0.95, "Si": 0.0, "Hf": 0.05, "Sr": 0.0, "Ba": 0.0}, "lowest_empty_state_shares": {"O": 0.67, "Si": 0.23, "Hf": 0.01, "Sr": 0.02, "Ba": 0.08}, "threshold_shift_V": -2.75, "largest_force_left_eV_per_angstrom": 0.109, "dopants": {"Ba": {"effective_coordination_number": 5.49, "oxygen_bond_angstrom": 2.694, "share_of_its_oxygens_on_Si": 0.21, "share_of_its_oxygens_on_Hf": 0.83}, "Sr": {"effective_coordination_number": 5.75, "oxygen_bond_angstrom": 2.52, "share_of_its_oxygens_on_Si": 0.42, "share_of_its_oxygens_on_Hf": 0.58}}, "Si_O_Si_bridges": 46, "oxygens_on_one_Si": 4, "O_O_bonds": 0}, "structure_from_the_learned_potentials": {"cell_angstrom": [10.5, 10.5, 30.0], "elements": "O Si O Si O O O Si O O Si Si O O Si Si O Si O Si O O O O O O Si O O Si Si O Si O O O O O O O O O Si O Si Si Si Si O O O O O O O O Si Si O O O O Si Si O O Si O O O O Si O O Hf O Hf O O O O O O O Hf Hf O Hf O O O O O O O O O O O Hf O Hf O O O Hf Hf O Hf O Hf O O O O Hf O O O O O Hf Hf Hf O Hf O Hf O O O O O Hf Hf O Hf Hf Hf O Hf O Hf O Sr Ba O Ba O O Sr Ba Ba O O O O Ba O Ba", "tags": "1001101011100111000101100011100111001000000110010111100010001011001111101211211111111112221221112222222121112221222121212221111122212112222111221111111111111111", "positions_angstrom": [[6.432, 1.042, 12.851], [8.084, 5.656, 6.762], [2.458, 1.23, 7.958], [0.791, 1.547, 12.032], [3.964, 6.124, 10.107], [4.621, 7.228, 5.667], [2.546, 3.14, 9.995], [8.967, 0.831, 7.346], [10.196, 3.885, 19.284], [3.707, 7.28, 12.53], [3.053, 3.383, 11.501], [7.81, 8.662, 6.964], [7.625, 8.585, 8.597], [8.223, 6.669, 10.745], [3.029, 6.37, 11.386], [6.545, 9.098, 9.665], [8.011, 5.58, 8.39], [2.859, 3.557, 5.929], [8.404, 7.239, 6.435], [6.636, 6.449, 10.982], [5.014, 1.647, 7.405], [6.236, 6.531, 12.568], [10.031, 2.571, 12.036], [6.356, 9.006, 6.332], [0.539, 3.223, 8.127], [4.599, 8.04, 8.13], [6.111, 3.418, 10.946], [9.457, 4.471, 10.401], [6.22, 4.973, 10.456], [5.016, 5.669, 6.081], [3.93, 6.607, 8.557], [7.231, 9.886, 10.887], [1.22, 7.396, 9.357], [2.642, 4.903, 12.021], [9.648, 1.973, 6.398], [4.716, 5.544, 7.659], [1.02, 0.873, 10.57], [10.43, 6.488, 9.114], [6.643, 5.344, 5.997], [5.637, 10.237, 8.92], [2.336, 6.854, 8.314], [2.965, 3.714, 7.541], [6.07, 1.26, 8.552], [7.508, 3.281, 11.795], [5.158, 7.615, 13.211], [10.417, 3.417, 6.608], [4.815, 8.59, 6.601], [9.945, 9.505, 12.78], [9.85, 0.458, 8.641], [9.892, 9.487, 11.125], [8.376, 9.864, 13.235], [2.194, 2.326, 12.421], [1.686, 7.11, 10.907], [3.967, 4.629, 5.334], [7.546, 1.38, 7.905], [0.984, 8.976, 9.206], [6.93, 10.112, 12.457], [3.644, 0.997, 6.816], [3.87, 9.921, 6.386], [9.304, 4.615, 6.377], [4.662, 3.259, 11.736], [1.226, 3.705, 5.626], [9.05, 5.826, 9.613], [9.062, 3.898, 11.855], [8.76, 9.914, 6.559], [3.258, 1.998, 5.569], [0.13, 10.196, 9.846], [5.906, 7.749, 10.328], [6.031, 2.333, 9.766], [9.176, 4.711, 13.212], [0.026, 8.31, 13.623], [2.073, 2.758, 8.493], [5.177, 5.896, 17.015], [3.22, 9.087, 22.844], [6.812, 2.688, 17.077], [6.274, 3.131, 15.21], [1.468, 7.973, 23.13], [1.193, 0.199, 20.378], [8.462, 2.689, 21.084], [3.56, 6.236, 19.627], [5.869, 8.476, 18.053], [10.2, 8.732, 18.407], [3.917, 10.035, 20.195], [4.051, 9.627, 16.262], [3.239, 8.098, 20.299], [3.049, 1.288, 20.538], [1.548, 2.648, 20.987], [10.219, 0.06, 24.232], [8.467, 4.157, 24.658], [4.966, 4.157, 24.666], [2.382, 1.639, 15.717], [8.47, 1.351, 24.607], [1.471, 9.411, 24.656], [3.246, 4.122, 17.995], [8.66, 1.792, 16.257], [6.535, 6.201, 19.524], [10.218, 9.087, 22.843], [8.467, 9.409, 24.658], [4.968, 6.6, 24.609], [3.22, 5.307, 24.234], [10.215, 1.31, 22.648], [3.22, 0.056, 24.235], [1.465, 6.601, 24.601], [5.961, 3.295, 18.86], [1.464, 1.353, 24.605], [4.704, 10.22, 18.19], [10.291, 1.888, 20.222], [9.077, 0.242, 20.17], [6.719, 0.058, 24.235], [3.221, 3.837, 22.844], [8.467, 2.722, 23.132], [6.44, 10.421, 19.59], [6.714, 3.838, 22.845], [3.22, 1.31, 22.652], [4.969, 9.408, 24.662], [9.643, 3.206, 17.465], [6.713, 6.561, 22.653], [2.322, 7.1, 16.091], [6.716, 9.089, 22.842], [3.332, 1.322, 18.469], [10.218, 6.559, 22.648], [8.467, 7.972, 23.132], [6.717, 5.306, 24.236], [2.156, 2.61, 17.327], [4.896, 2.27, 20.974], [10.284, 9.181, 20.304], [8.133, 2.078, 18.662], [6.79, 1.771, 20.298], [1.471, 4.159, 24.658], [3.22, 6.56, 22.651], [4.972, 1.351, 24.611], [0.728, 4.022, 16.549], [8.47, 6.598, 24.602], [4.145, 7.616, 16.619], [4.926, 5.066, 18.755], [10.219, 3.835, 22.843], [4.968, 7.97, 23.133], [1.47, 2.721, 23.131], [10.219, 5.307, 24.231], [3.13, 8.52, 18.324], [6.634, 8.124, 19.937], [5.09, 7.963, 21.076], [4.967, 2.72, 23.135], [6.717, 1.312, 22.651], [8.289, 10.341, 17.796], [1.328, 5.934, 18.408], [5.718, 9.095, 12.912], [7.04, 5.54, 15.094], [5.106, 7.359, 14.765], [0.476, 1.663, 18.142], [8.248, 2.042, 14.006], [4.552, 1.137, 14.635], [0.938, 5.967, 14.273], [0.333, 0.41, 13.108], [1.356, 7.918, 20.933], [8.494, 8.051, 20.828], [8.107, 4.393, 17.034], [1.375, 9.737, 16.558], [5.951, 0.876, 17.055], [8.595, 5.279, 20.723]]}, "structure_after_r2SCAN": {"cell_angstrom": [10.5, 10.5, 30.0], "elements": "O Si O Si O O O Si O O Si Si O O Si Si O Si O Si O O O O O O Si O O Si Si O Si O O O O O O O O O Si O Si Si Si Si O O O O O O O O Si Si O O O O Si Si O O Si O O O O Si O O Hf O Hf O O O O O O O Hf Hf O Hf O O O O O O O O O O O Hf O Hf O O O Hf Hf O Hf O Hf O O O O Hf O O O O O Hf Hf Hf O Hf O Hf O O O O O Hf Hf O Hf Hf Hf O Hf O Hf O Sr Ba O Ba O O Sr Ba Ba O O O O Ba O Ba", "tags": "1001101011100111000101100011100111001000000110010111100010001011001111101211211111111112221221112222222121112221222121212221111122212112222111221111111111111111", "positions_angstrom": [[6.415, 1.032, 12.902], [8.084, 5.656, 6.762], [2.458, 1.23, 7.958], [0.783, 1.491, 12.02], [3.961, 6.123, 10.101], [4.621, 7.228, 5.667], [2.538, 3.144, 9.986], [8.967, 0.831, 7.346], [10.125, 3.824, 19.346], [3.723, 7.283, 12.516], [3.03, 3.376, 11.507], [7.81, 8.662, 6.964], [7.625, 8.585, 8.597], [8.223, 6.661, 10.756], [3.029, 6.369, 11.394], [6.549, 9.099, 9.683], [8.011, 5.58, 8.39], [2.859, 3.557, 5.929], [8.404, 7.239, 6.435], [6.633, 6.443, 11.008], [5.014, 1.647, 7.405], [6.234, 6.516, 12.59], [9.987, 2.46, 11.954], [6.356, 9.006, 6.332], [0.539, 3.223, 8.127], [4.599, 8.04, 8.13], [6.092, 3.41, 10.941], [9.447, 4.452, 10.402], [6.215, 4.971, 10.465], [5.016, 5.669, 6.081], [3.93, 6.607, 8.557], [7.2, 9.911, 10.898], [1.221, 7.396, 9.366], [2.633, 4.898, 12.012], [9.648, 1.973, 6.398], [4.716, 5.544, 7.659], [1.054, 0.837, 10.55], [10.43, 6.488, 9.114], [6.643, 5.344, 5.997], [5.637, 10.237, 8.92], [2.336, 6.854, 8.314], [2.965, 3.714, 7.541], [6.07, 1.26, 8.552], [7.49, 3.229, 11.754], [5.155, 7.595, 13.252], [10.417, 3.417, 6.608], [4.815, 8.59, 6.601], [9.934, 9.455, 12.758], [9.85, 0.458, 8.641], [9.857, 9.483, 11.095], [8.381, 9.851, 13.22], [2.157, 2.321, 12.405], [1.697, 7.117, 10.9], [3.967, 4.629, 5.334], [7.546, 1.38, 7.905], [0.984, 8.976, 9.206], [6.922, 10.113, 12.486], [3.644, 0.997, 6.816], [3.87, 9.921, 6.386], [9.304, 4.615, 6.377], [4.638, 3.242, 11.714], [1.226, 3.705, 5.626], [9.051, 5.816, 9.632], [9.05, 3.814, 11.84], [8.76, 9.914, 6.559], [3.258, 1.998, 5.569], [0.126, 10.188, 9.848], [5.918, 7.738, 10.32], [5.999, 2.345, 9.738], [9.169, 4.565, 13.23], [-0.03, 8.204, 13.54], [2.073, 2.758, 8.493], [5.119, 5.841, 17.051], [3.177, 9.005, 22.904], [6.757, 2.63, 17.15], [6.24, 3.093, 15.265], [1.425, 7.891, 23.189], [1.14, 0.135, 20.424], [8.416, 2.623, 21.138], [3.532, 6.209, 19.659], [5.801, 8.419, 18.101], [10.132, 8.645, 18.498], [3.871, 9.984, 20.251], [3.998, 9.573, 16.326], [3.2, 8.055, 20.39], [3.006, 1.237, 20.605], [1.508, 2.587, 21.035], [10.176, -0.022, 24.292], [8.424, 4.075, 24.718], [4.923, 4.075, 24.725], [2.364, 1.666, 15.748], [8.427, 1.269, 24.667], [1.427, 9.329, 24.716], [3.201, 4.086, 18.05], [8.602, 1.726, 16.311], [6.496, 6.156, 19.556], [10.174, 9.005, 22.902], [8.424, 9.327, 24.718], [4.925, 6.518, 24.668], [3.176, 5.225, 24.294], [10.172, 1.228, 22.707], [3.177, -0.026, 24.294], [1.422, 6.519, 24.661], [5.906, 3.25, 18.917], [1.421, 1.271, 24.664], [4.66, 10.175, 18.263], [10.244, 1.829, 20.296], [9.019, 0.185, 20.225], [6.675, -0.024, 24.294], [3.178, 3.755, 22.903], [8.423, 2.64, 23.192], [6.391, 10.359, 19.638], [6.671, 3.756, 22.904], [3.177, 1.228, 22.712], [4.926, 9.326, 24.721], [9.588, 3.155, 17.536], [6.67, 6.479, 22.712], [2.262, 7.037, 16.187], [6.673, 9.007, 22.902], [3.25, 1.252, 18.504], [10.175, 6.477, 22.708], [8.424, 7.89, 23.192], [6.674, 5.224, 24.296], [2.112, 2.588, 17.381], [4.853, 2.194, 21.02], [10.222, 9.12, 20.395], [8.068, 2.021, 18.711], [6.752, 1.701, 20.373], [1.428, 4.077, 24.718], [3.176, 6.478, 22.71], [4.928, 1.269, 24.67], [0.657, 4.003, 16.609], [8.426, 6.516, 24.662], [4.083, 7.572, 16.704], [4.886, 5.024, 18.81], [10.176, 3.753, 22.903], [4.925, 7.888, 23.193], [1.427, 2.639, 23.19], [10.176, 5.225, 24.291], [3.078, 8.478, 18.394], [6.591, 8.068, 19.997], [5.052, 7.902, 21.13], [4.924, 2.638, 23.194], [6.674, 1.23, 22.71], [8.229, 10.278, 17.865], [1.255, 5.886, 18.56], [5.736, 9.063, 12.931], [6.961, 5.518, 15.213], [5.037, 7.341, 14.799], [0.431, 1.62, 18.185], [8.206, 2.078, 14.084], [4.528, 1.055, 14.735], [0.891, 5.869, 14.441], [0.373, 0.328, 13.076], [1.305, 7.851, 20.981], [8.445, 7.985, 20.893], [8.056, 4.338, 17.075], [1.359, 9.74, 16.782], [5.896, 0.824, 17.097], [8.505, 5.21, 20.812]]}, "run_times": ["melt and quench of 2 cells with the learned potential PET-MAD, 64 runs (160 atoms): 3,698 to 8,943 s each on 4 vCPUs (AMD EPYC, Intel Xeon).", "r²SCAN relaxation, 128 runs (160 atoms): 133 to 767 s each on 16 vCPUs (AMD EPYC, Intel Xeon).", "HSE06 single point, 4 runs (160 atoms): 456 to 1,087 s each on 16 vCPUs (AMD EPYC, Intel Xeon)."]}